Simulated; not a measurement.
{"formula": "Ga1.792Al0.208O3", "space_group": "R-3c", "property": "random alloy", "of": {"alloy": "(Ga1-xAlx)2O3", "x": 0.104}, "method": {"name": "r²SCAN on a special quasirandom cell of 120 atoms, at 0 K and without the entropy of mixing; the gap is HSE06's without spin–orbit coupling, self-consistent on one k-point, plus what a dense mesh adds in the end members, and with degenerate band edges averaged", "program": "The DFT code, and icet 4.0 for the arrangement", "known_error": "In our tests on crystals other than halides to which it gave 4 to 6 eV, HSE06 missed 14 measured band gaps by 0.4 eV on average, nearly always too narrow, and 28 edges of absorption by as much, either way; in 15 alloys, mostly of tetrahedral semiconductors, its bowing was 0.2 eV off on average."}, "notes": ["In our tests two codes' mixing energies differed by up to 1.3 meV per atom, which here would be 0.03 eV in the interaction parameter.", "The distances are means over each shared site's 6 nearest atoms.", "The formation energy is relative to α-Ga, fcc Al and O₂ molecules.", "Our list of phases has no other structure of this formula, so none was compared.", "Coordinates of k are in the reciprocal axes of the conventional cell."], "values": {"band_gap_eV": 4.87, "band_gap_with_spin_orbit_eV": 4.87, "gap_type": "indirect", "valence_top_at": "near k = (0.17, 0.17, 0)", "conduction_bottom_at": "Γ", "least_direct_gap_eV": 5.13, "bowing_at_this_x_eV": 1.41, "end_members_gaps_in_this_structure_eV": {"Ga2O3": 4.63, "Al2O3": 8.1}, "mixing_energy_meV_per_atom": 4.1, "interaction_parameter_eV_per_shared_site": 0.11, "formation_energy_eV_per_atom": -2.194, "density_g_per_cm3": 6.23, "volume_Å3_per_atom": 9.52, "volume_above_vegards_law_percent": 0.1, "mean_nearest_neighbour_distances_Å": {"Ga–O": 2.0, "Al–O": 1.94}}, "structure": {"cell": {"a": 4.962, "c": 13.399}, "sites": [[{"Ga": 0.896, "Al": 0.104}, "12c", 0, 0, 0.1449], ["O", "18e", 0.3039, 0, 0.25]], "relaxed_in": "r²SCAN", "starting_structure": "one between the relaxed Ga2O3 and Al2O3, both begun in the structure of Ga2O3, which is a measured one from the Crystallography Open Database"}, "ground_state": {"method": "r²SCAN", "program": "dft", "energy_above_hull_meV_per_atom": 20}, "notes_on_the_results": {"notes": ["The bowing is of the gap from near k = (0.17, 0.17, 0) to Γ, which is 4.63 eV in Ga2O3 and 8.20 in Al2O3.", "Among measured and predicted phases the hull is of Ga2O3 (C2/m) and Al2O3 (R-3c), and lies 16 meV per atom below the end members in this structure, from which the mixing energy is taken.", "The structure is the supercell's average, in Ga2O3's symmetry, and the atoms lie up to 0.08 Å from its sites. A learned potential took the relaxation's first steps, and DFT finished it."]}, "run_times": {"this_property": ["r²SCAN single point, 6 runs (10 atoms): from 5 s (100 k-points, spin-polarised) to 9 s (98 k-points, spin-polarised) on 4 vCPUs, summing to 39 s.", "r²SCAN relaxation, 2 runs (10 atoms): 10 s (100 k-points, 5 steps) and 22 s (98 k-points, 4 steps) on 4 vCPUs (Intel Xeon).", "r²SCAN relaxation (120 atoms, 2×2×2 k-mesh, 4 steps): 4.9 min on 16 vCPUs (Intel Xeon).", "r²SCAN single point with band energies, 6 runs (10 atoms): from 2 s (12 k-points, bands at 3 k-points) to 9 s (98 k-points, bands at 91 k-points) on 4 vCPUs, summing to 27 s.", "r²SCAN single point with band energies (120 atoms, 1 k-point, bands at 7 k-points): 4.1 min on 16 vCPUs (AMD EPYC).", "The learned potential PET-MAD, first guess at the structure, which DFT may not use (10 atoms): 11 s on 4 vCPUs (Intel Xeon).", "The learned potential PET-MAD, relaxations of the shaken end members, with the choice of their supercell (120 atoms): 33 s on 4 vCPUs (Intel Xeon).", "HSE06 single point with band energies, 4 runs (10 atoms, bands at 3 k-points): from 12 s (4×4×4 k-mesh) to 17 s (12 k-points) on 16 vCPUs, summing to 54 s.", "icet and the learned potential PET-MAD, search for a special quasirandom structure, and its relaxation to start DFT from (120 atoms): 48 s on 4 vCPUs (AMD EPYC).", "r²SCAN+SOC single point with band energies, 2 runs (10 atoms, 12 k-points, bands at 3 k-points): 7 to 16 s each on 4 vCPUs (AMD EPYC).", "HSE06 single point with unfolded bands (120 atoms, 1 k-point, bands at 3 k-points): 26 min on 16 vCPUs (Intel Xeon).", "Together these used 9.8 vCPU-hours.", "Its runs, timed or not, include those on its pure end members."]}}